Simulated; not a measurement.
{"formula": "ErCd3", "space_group": "Cmcm", "property": "electric field gradients and quadrupole couplings", "method": {"name": "r²SCAN", "program": "our DFT code", "known_error": "In our tests on 74 crystals, 83 quadrupole couplings of various elements lay typically 10% from the measured ones, and within 25% four times in five, though small ones can be far off."}, "notes": ["The gradients are for atoms at rest. Vzz is the tensor's principal value of largest size. A site's number counts its element's sites in the structure's order.", "In our tests on five metals of lanthanides with 4f in the core, each relaxed in both codes, our DFT code's and VASP's gradients at atoms other than the lanthanide and Pt differed by up to a quarter, and small ones and their asymmetries by more.", "The remaining notes are on the crystal's structure and ground state.", "Er is calculated as trivalent, with its 4f electrons held in the core, so their moment and levels are left out. Its PAW file is pslibrary's, regenerated with an added f projector that was set by agreement with VASP."], "caution": "The crystal's structure or ground state is in some doubt; see the notes after the results.", "values": {"sites": {"Er": {"Vzz_1e21_V_per_m2": null}, "Cd1": {"Vzz_1e21_V_per_m2": 7.71, "asymmetry": 0.45, "Vzz_axis": "along b"}, "Cd2": {"Vzz_1e21_V_per_m2": -8.55, "asymmetry": 0.68, "Vzz_axis": "at 54° to its shortest bond (to Cd)"}}}, "structure": {"cell": {"a": 7.085, "b": 10.733, "c": 4.796}, "sites": [["Er", "4c", 0, 0.1338, 0.25], ["Cd", "4c", 0, 0.6763, 0.25], ["Cd", "8g", 0.215, 0.4053, 0.25]], "relaxed_in": "r²SCAN", "starting_structure": "a calculated one from the Materials Project"}, "ground_state": {"method": "r²SCAN", "program": "our DFT code", "energy_above_hull_meV_per_atom": 0, "magnetic_order_without_4f_moments": "none"}, "notes_on_the_results": {"notes": ["In 10²¹ V/m², Vzz comes out as −7.37 (asymmetry 0.41) at Er. That isn't given as a value, since the 4f electrons are frozen as a round shell, which leaves out their own gradient.", "The remaining notes are on the crystal's structure and ground state.", "Learned potentials relaxed some other structures of this formula and put them higher, and DFT didn't calculate them, so one may still be lower."]}, "run_times": {"this_property": ["Our DFT code, r²SCAN single point with electric field gradients, 2 runs (8 atoms): 16 s (1,100 k-points) and 25 s (2,112 k-points) on 16 vCPUs (AMD EPYC)."]}}